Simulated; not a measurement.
{"formula": "NbMnSi", "space_group": "P-62m", "property": "plasma frequency and Fermi velocity", "method": {"name": "r²SCAN", "program": "The DFT code and BoltzTraP2 26.3.1", "known_error": "In our tests on 28 metals, its plasma frequencies missed the measured ones by 13% in the median and were mostly too high, most of all in the magnets Fe and FeSn, at 1.7 and 2.6 times the measured."}, "notes": ["BoltzTraP2 interpolated the bands from 2498 irreducible k-points. The sums over the Fermi surface are at 300 K, without spin–orbit coupling, averaged over magnetic domains. The plasma frequency is Drude's, unscreened. All electrons are taken to have one mean free path λ, which isn't calculated. Correlations that make electrons heavier are left out.", "These are the figures of the magnetic order that is given, and can change much with that order.", "The remaining notes are on the crystal's structure and ground state.", "A real form can lie above another if it is made at high pressure or temperature. DFT can also misrank two forms, as r²SCAN puts rutile above anatase, and hcp Co above bcc.", "r²SCAN can give a metal moments that are too large, or that the real one lacks, and can choose the wrong order."], "caution": "The crystal's structure or ground state is in some doubt; see the notes after the results.", "structure": {"cell": {"a": 6.495, "c": 3.538}, "sites": [["Nb", "3f", 0.4112, 0, 0], ["Mn", "3g", 0.7503, 0, 0.5], ["Si", "1a", 0, 0, 0], ["Si", "2d", "1/3", "2/3", 0.5]], "relaxed_in": "r²SCAN", "starting_structure": "a measured one from the Crystallography Open Database"}, "values": {"plasma_frequency_eV": 1.84, "rms_fermi_velocity_1e5_m_per_s": 1.81, "resistivity_times_mean_free_path_1e-16_ohm_m2": 28.2, "lowest_plasma_frequency_eV": 1.8, "highest_plasma_frequency_eV": 1.85, "resistivity_times_mean_free_path_along_best_axis_1e-16_ohm_m2": 27.5, "resistivity_times_mean_free_path_along_worst_axis_1e-16_ohm_m2": 28.6}, "ground_state": {"method": "r²SCAN", "program": "dft", "energy_above_hull_meV_per_atom": 11, "magnetic_order": "antiferromagnetic"}, "notes_on_the_results": {"notes": ["The plasma frequency is 1.85 eV in the ab plane and 1.80 along c, with a root mean square of 1.84.", "The resistivity times λ is 28.6 × 10⁻¹⁶ Ω m² in the ab plane and 27.5 along c, with a harmonic mean of 28.2.", "The remaining notes are on the crystal's structure and ground state.", "The crystal lies 11 meV per atom above another structure of this formula, one built by analogy with a form of NbFeSi, in space group Pnma.", "In its magnetic order, a distortion shifts atoms by up to 0.02 Å, which is averaged out in the structure that is given."]}, "run_times": {"this_property": ["r²SCAN single point with band energies, 16 runs (18 atoms, 448 k-points, spin-polarised): from 74 s (bands at 60 k-points) to 6.9 min (bands at 417 k-points) on 16 vCPUs, summing to 46 min.", "BoltzTraP2, band interpolation and Boltzmann transport, 5 runs (18 atoms): from 4 s (18 bands, 60 irreducible k-points) to 62 s (20 bands, 2,498 irreducible k-points) on 4 vCPUs (AMD EPYC), summing to 87 s.", "Together these used 12 vCPU-hours."]}}